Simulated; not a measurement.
{"material": "amorphous Tm₂O₃ on monolayer WS₂", "family": "amorphous insulators on monolayer channels", "design": {"channel": "WS2", "host": "Tm", "guest": null, "share": 0.3, "nitrogen": 0}, "what": "one periodic stack of partly crystallised Tm₂O₃ and monolayer WS₂, with two interfaces", "formula": "Tm44W12H8O70S24", "method": "A stack is periodic, with one perfect trigonal prismatic sheet of 12 formula units between the two faces of a film of the insulator. The film was melted and quenched alone by the learned potential PET-MAD, with every mass set to 25 u, and four hydrogens on each face, which extra anions balance (two H₂O in an oxide). Restraints kept it within 21 Å, the anions apart, and each hydrogen on an anion near its face. That potential, with D3's dispersion, laid the sheet on the film and set the stack's height. Then r²SCAN+rVV10 relaxed its atoms for up to about eight steps at Γ, and r²SCAN at one other k-point lined up the sheet and the film's middle by the potentials at their atoms. The insulator's edges are medians over 6 cells of the glass alone, which PET-MAD quenched and r²SCAN relaxed. They are from PBE0 with 1/ε∞ of exact exchange, in one snapshot of PET-MAD's zero-point and 300 K vibrations. The sheet is cut from the 2H crystal, as r²SCAN+rVV10 relaxes that. Its edges are the free sheet's in HSE06, each moved as spin–orbit coupling moves r²SCAN's. The code is our DFT code, but for the crystal, the spin–orbit shifts and the glass's ε∞, which are VASP's.", "check_against_measurements": {"summary": "This method failed its check, against 20 barriers for holes by photoemission on MoS₂ and WS₂ of one or more layers. A change of insulator was 1.31 eV off (root mean square), where 0.5 was allowed and predicting no change gives 1.28. The values were 1.0 eV off, and the worst, one each of TiO₂ and ZnO, 2.5 eV. Three changes of channel on silica were 0.95 eV off, against 0.57. Six conduction edges by internal photoemission were from 0.4 eV too low to 1.4 eV too high. These figures are from before hydrogen was tethered to the anions in the melt. The channel's gap, which the barrier for electrons subtracts, is unchecked, as are the density, the permittivity and the bonds.", "properties": {}}, "known_limit": "Where our DFT code holds a lanthanide's 4f shell in the core, it uses pslibrary's PAW files with an added f projector. That projector was set by agreement with VASP, so a repeat in VASP isn't wholly independent.", "caveats": ["The barriers rest on the dipoles of the film's faces, which the potential and the assumed amount of hydrogen set, and the standard errors leave that out. The potential feels no long-range field, and nothing keeps a film unpolarised. So a stack's barriers are for the film's middle, between faces whose own can differ by 2 eV. An insulator that is grown on a sheet may meet it quite differently, and its screening of the sheet's gap isn't included.", "A stack has a gap if r²SCAN gives it over 0.3 eV at its one k-point. The others are averaged in, and the mean is unsound if they are the majority.", "The learned potential treated Tm as Lu. DFT has Tm with its 4f shell in the core, so the edges leave out any 4f levels.", "By our own rule, a cell is partly crystallised if its cations' strongest Bragg peak is over half a perfect crystal's. Glassy ones have 0.15 to 0.4 of it, and some lie between.", "The hybrid's gaps of these glasses can miss those of real films by about 2 eV either way. Silica's is 9.9 eV against a measured 8.9 (Afanas'ev and Stesmans, 2000).", "The quick quench leaves defects in some films, such as molecules of water, or silicon with under four anions."], "this_stack": {"electron_barrier_ev": 2.658, "hole_barrier_ev": 0.909, "r2scan_gap_at_one_k_point_ev": 1.999}, "mean_of_all_stacks": {"electron_barrier_ev": 2.866, "hole_barrier_ev": 0.7, "percent_with_a_gap": 100.0}, "partly_crystallised": true, "strongest_bragg_peak_of_the_cations": 0.512, "closest_pair_across_without_hydrogen": {"atoms": "S–O", "angstrom": 3.06}, "hydrogens_on_no_anion": 0, "oxygens_with_two_or_more_hydrogens": 0, "quench_ps": 14.1, "structure_from_learned_potential": {"lattice_angstrom": [[10.97, 0.0, 0.0], [-5.485, 9.5, 0.0], [0.0, 0.0, 24.43]], "sites_fractional": [["W", 0.1703, 0.6793, 0.0569], ["S", 0.8398, 0.3472, 0.9934], ["S", 0.8366, 0.3464, 0.1187], ["W", 0.3361, 0.0114, 0.0582], ["S", 0.0048, 0.6802, 0.9927], ["S", 0.0037, 0.6791, 0.121], ["W", 0.1706, 0.1787, 0.0577], ["S", 0.838, 0.8462, 0.9932], ["S", 0.8376, 0.8461, 0.1211], ["W", 0.3377, 0.5127, 0.0568], ["S", 0.0053, 0.1793, 0.9932], ["S", 0.0045, 0.1807, 0.122], ["W", 0.5043, 0.8462, 0.0569], ["S", 0.1718, 0.5128, 0.9928], ["S", 0.1706, 0.5132, 0.1205], ["W", 0.505, 0.3469, 0.0573], ["S", 0.1711, 0.0126, 0.9938], ["S", 0.1701, 0.0122, 0.1219], ["W", 0.6717, 0.6795, 0.0571], ["S", 0.3372, 0.3457, 0.9933], ["S", 0.3386, 0.3459, 0.1207], ["W", 0.8385, 0.0132, 0.0572], ["S", 0.5046, 0.6793, 0.9931], ["S", 0.5054, 0.6805, 0.1202], ["W", 0.6701, 0.1782, 0.0566], ["S", 0.3378, 0.8464, 0.9933], ["S", 0.3376, 0.8446, 0.1217], ["W", 0.8379, 0.5146, 0.0565], ["S", 0.5011, 0.1782, 0.9948], ["S", 0.5054, 0.1799, 0.1212], ["W", 0.0045, 0.846, 0.0573], ["S", 0.6706, 0.5128, 0.9927], ["S", 0.6713, 0.5135, 0.1211], ["W", 0.0059, 0.346, 0.0568], ["S", 0.6709, 0.0123, 0.9928], ["S", 0.671, 0.0132, 0.1207], ["O", 0.1061, 0.3962, 0.5279], ["Tm", 0.5032, 0.7507, 0.3997], ["O", 0.539, 0.4641, 0.6163], ["Tm", 0.7282, 0.8592, 0.2715], ["O", 0.1751, 0.4272, 0.7501], ["O", 0.4067, 0.5428, 0.5311], ["O", 0.2776, 0.9329, 0.6286], ["O", 0.214, 0.5056, 0.3119], ["O", 0.2708, 0.0475, 0.3813], ["O", 0.7014, 0.8797, 0.6248], ["O", 0.6178, 0.9768, 0.3857], ["Tm", 0.3283, 0.1349, 0.4648], ["Tm", 0.8346, 0.0483, 0.7925], ["O", 0.4483, 0.8212, 0.4812], ["O", 0.7786, 0.8415, 0.7587], ["O", 0.569, 0.0883, 0.5538], ["Tm", 0.1508, 0.0117, 0.5858], ["O", 0.0265, 0.7305, 0.7696], ["Tm", 0.8495, 0.8962, 0.6797], ["O", 0.8632, 0.3046, 0.6234], ["O", 0.5176, 0.1445, 0.4328], ["Tm", 0.5431, 0.2544, 0.5978], ["O", 0.6851, 0.6935, 0.2244], ["O", 0.6605, 0.396, 0.5351], ["O", 0.7011, 0.1546, 0.7861], ["Tm", 0.3693, 0.8813, 0.5613], ["Tm", 0.417, 0.9255, 0.6916], ["O", 0.8741, 0.1153, 0.7021], ["O", 0.6656, 0.2188, 0.8926], ["O", 0.9635, 0.8244, 0.5587], ["Tm", 0.1245, 0.5918, 0.3679], ["O", 0.2004, 0.4099, 0.6369], ["Tm", 0.8079, 0.5812, 0.762], ["O", 0.8358, 0.1067, 0.2757], ["O", 0.0688, 0.1969, 0.3416], ["Tm", 0.06, 0.7446, 0.5025], ["O", 0.193, 0.6829, 0.5516], ["Tm", 0.5538, 0.3371, 0.3729], ["O", 0.0699, 0.0057, 0.6688], ["O", 0.0922, 0.4937, 0.8506], ["Tm", 0.1099, 0.2271, 0.6979], ["O", 0.411, 0.7713, 0.6281], ["O", 0.2397, 0.9448, 0.5133], ["O", 0.7258, 0.4868, 0.4279], ["O", 0.4275, 0.3553, 0.4371], ["Tm", 0.2625, 0.3441, 0.567], ["O", 0.3504, 0.2057, 0.5584], ["O", 0.5432, 0.8998, 0.2464], ["O", 0.3727, 0.7487, 0.7536], ["O", 0.3041, 0.5554, 0.4126], ["O", 0.8739, 0.8691, 0.3305], ["Tm", 0.8623, 0.3559, 0.8481], ["O", 0.6843, 0.5067, 0.3166], ["Tm", 0.2594, 0.5919, 0.492], ["Tm", 0.8223, 0.6781, 0.3737], ["Tm", 0.625, 0.0457, 0.4733], ["Tm", 0.3668, 0.6956, 0.2724], ["O", 0.3375, 0.5048, 0.2255], ["Tm", 0.5114, 0.4376, 0.704], ["Tm", 0.5393, 0.676, 0.6035], ["O", 0.6845, 0.4038, 0.6935], ["O", 0.3199, 0.2526, 0.7108], ["O", 0.7995, 0.5185, 0.8489], ["Tm", 0.051, 0.0103, 0.383], ["O", 0.5345, 0.694, 0.3145], ["Tm", 0.5657, 0.7204, 0.7778], ["Tm", 0.7841, 0.593, 0.5971], ["Tm", 0.7747, 0.2721, 0.7079], ["O", 0.6572, 0.7044, 0.4346], ["O", 0.9334, 0.2051, 0.8532], ["O", 0.6303, 0.8939, 0.8335], ["O", 0.9642, 0.8158, 0.4396], ["O", 0.4017, 0.3566, 0.3244], ["O", 0.3555, 0.012, 0.8369], ["Tm", 0.558, 0.0332, 0.8472], ["O", 0.9246, 0.5515, 0.5527], ["O", 0.947, 0.4125, 0.2338], ["O", 0.6927, 0.6813, 0.5462], ["O", 0.1183, 0.6258, 0.6775], ["Tm", 0.1181, 0.6015, 0.7773], ["Tm", 0.2656, 0.1214, 0.7811], ["O", 0.9007, 0.4399, 0.7651], ["Tm", 0.2979, 0.5933, 0.6889], ["Tm", 0.5316, 0.522, 0.2667], ["O", 0.0568, 0.5792, 0.4505], ["O", 0.5062, 0.6279, 0.6922], ["O", 0.6298, 0.2213, 0.3246], ["Tm", 0.0624, 0.3235, 0.2757], ["O", 0.7786, 0.0211, 0.5255], ["O", 0.5919, 0.5407, 0.7817], ["O", 0.886, 0.0242, 0.4284], ["Tm", 0.0513, 0.4899, 0.6006], ["Tm", 0.822, 0.8547, 0.4933], ["O", 0.5908, 0.1112, 0.6626], ["O", 0.0673, 0.1448, 0.5669], ["O", 0.8295, 0.2366, 0.4516], ["Tm", 0.451, 0.0209, 0.3569], ["Tm", 0.0937, 0.8157, 0.6905], ["O", 0.3333, 0.3092, 0.8361], ["Tm", 0.8379, 0.1437, 0.37], ["Tm", 0.8227, 0.4251, 0.2992], ["Tm", 0.5766, 0.5147, 0.4879], ["O", 0.2768, 0.9598, 0.7368], ["Tm", 0.7362, 0.0824, 0.605], ["Tm", 0.9833, 0.1854, 0.4934], ["O", 0.1586, 0.1869, 0.4495], ["O", 0.0772, 0.1339, 0.7805], ["O", 0.3328, 0.7889, 0.3443], ["Tm", 0.2645, 0.3553, 0.3828], ["Tm", 0.1453, 0.3341, 0.8307], ["O", 0.9492, 0.3626, 0.3427], ["O", 0.8601, 0.7024, 0.674], ["O", 0.9657, 0.6242, 0.3358], ["Tm", 0.8341, 0.4213, 0.48], ["H", 0.5527, 0.9467, 0.2119], ["H", 0.9346, 0.4183, 0.195], ["H", 0.3481, 0.5056, 0.1864], ["H", 0.7618, 0.1198, 0.2605], ["H", 0.7334, 0.5255, 0.8724], ["H", 0.306, 0.9373, 0.8097], ["H", 0.6221, 0.2412, 0.922], ["H", 0.4291, 0.3859, 0.8306]]}, "structure_after_r2scan": {"lattice_angstrom": [[10.97, 0.0, 0.0], [-5.485, 9.5, 0.0], [0.0, 0.0, 24.43]], "sites_fractional": [["W", 0.1408, 0.7015, 0.0452], ["S", 0.8091, 0.3686, 0.9806], ["S", 0.807, 0.3689, 0.1083], ["W", 0.3065, 0.034, 0.0451], ["S", 0.9751, 0.7022, 0.9804], ["S", 0.9735, 0.7012, 0.1094], ["W", 0.1405, 0.2009, 0.0448], ["S", 0.808, 0.8686, 0.9803], ["S", 0.8073, 0.8683, 0.1095], ["W", 0.3075, 0.5351, 0.0451], ["S", 0.9748, 0.2019, 0.9808], ["S", 0.9745, 0.2013, 0.1095], ["W", 0.4743, 0.8689, 0.0449], ["S", 0.1416, 0.5357, 0.9809], ["S", 0.1417, 0.5354, 0.1098], ["W", 0.4742, 0.3689, 0.0446], ["S", 0.1405, 0.0342, 0.9805], ["S", 0.1403, 0.0345, 0.1094], ["W", 0.6418, 0.7021, 0.0449], ["S", 0.3066, 0.3686, 0.9804], ["S", 0.3069, 0.3669, 0.1086], ["W", 0.8078, 0.0348, 0.0449], ["S", 0.4742, 0.7019, 0.9806], ["S", 0.4758, 0.7032, 0.1086], ["W", 0.6407, 0.2013, 0.0446], ["S", 0.307, 0.8678, 0.9807], ["S", 0.3077, 0.8681, 0.1095], ["W", 0.8079, 0.5359, 0.0445], ["S", 0.472, 0.201, 0.9816], ["S", 0.4742, 0.202, 0.1091], ["W", 0.9739, 0.8681, 0.0451], ["S", 0.6408, 0.5353, 0.9803], ["S", 0.6409, 0.5352, 0.1091], ["W", 0.9756, 0.3688, 0.0451], ["S", 0.6411, 0.0347, 0.9805], ["S", 0.6413, 0.0357, 0.1091], ["O", 0.1242, 0.3909, 0.5317], ["Tm", 0.5184, 0.7412, 0.4026], ["O", 0.5062, 0.4479, 0.6184], ["Tm", 0.7462, 0.8539, 0.2754], ["O", 0.159, 0.4148, 0.7522], ["O", 0.4226, 0.542, 0.5303], ["O", 0.2981, 0.9328, 0.6347], ["O", 0.2092, 0.5141, 0.3003], ["O", 0.292, 0.0527, 0.3857], ["O", 0.7133, 0.8641, 0.6327], ["O", 0.6341, 0.9676, 0.39], ["Tm", 0.3475, 0.1263, 0.4719], ["Tm", 0.8291, 0.0438, 0.7931], ["O", 0.4625, 0.8122, 0.4836], ["O", 0.7894, 0.822, 0.7697], ["O", 0.5857, 0.0749, 0.5583], ["Tm", 0.1651, 0.0089, 0.5922], ["O", 0.0629, 0.7575, 0.7802], ["Tm", 0.8622, 0.882, 0.6878], ["O", 0.8901, 0.2998, 0.6272], ["O", 0.5378, 0.1377, 0.4385], ["Tm", 0.5531, 0.2345, 0.6014], ["O", 0.7079, 0.688, 0.2274], ["O", 0.6725, 0.387, 0.542], ["O", 0.7101, 0.1623, 0.7805], ["Tm", 0.3833, 0.872, 0.5643], ["Tm", 0.4433, 0.9215, 0.6925], ["O", 0.874, 0.0964, 0.7019], ["O", 0.6224, 0.199, 0.8764], ["O", 0.9814, 0.8323, 0.5608], ["Tm", 0.1355, 0.5859, 0.3682], ["O", 0.2155, 0.4141, 0.6403], ["Tm", 0.8341, 0.6288, 0.7797], ["O", 0.8482, 0.0967, 0.2816], ["O", 0.0808, 0.1918, 0.3492], ["Tm", 0.0712, 0.7386, 0.5069], ["O", 0.207, 0.6752, 0.5529], ["Tm", 0.5635, 0.3277, 0.3772], ["O", 0.0878, 0.9943, 0.6798], ["O", 0.0763, 0.4774, 0.8532], ["Tm", 0.1096, 0.2206, 0.6937], ["O", 0.4181, 0.759, 0.6325], ["O", 0.2542, 0.9358, 0.5193], ["O", 0.7379, 0.476, 0.4321], ["O", 0.4409, 0.3457, 0.443], ["Tm", 0.2933, 0.3479, 0.5738], ["O", 0.3603, 0.1935, 0.5616], ["O", 0.5641, 0.8955, 0.2424], ["O", 0.3734, 0.7357, 0.7618], ["O", 0.3096, 0.5448, 0.4099], ["O", 0.8879, 0.8636, 0.336], ["Tm", 0.8399, 0.3423, 0.8454], ["O", 0.6943, 0.4962, 0.3209], ["Tm", 0.2689, 0.583, 0.4919], ["Tm", 0.8349, 0.668, 0.3777], ["Tm", 0.6439, 0.035, 0.4791], ["Tm", 0.3857, 0.7001, 0.2736], ["O", 0.3781, 0.5252, 0.2208], ["Tm", 0.5205, 0.427, 0.7062], ["Tm", 0.5465, 0.6661, 0.6065], ["O", 0.6816, 0.3867, 0.6693], ["O", 0.32, 0.2539, 0.7168], ["O", 0.8169, 0.534, 0.8624], ["Tm", 0.0643, 0.0001, 0.3901], ["O", 0.5516, 0.6925, 0.3164], ["Tm", 0.5659, 0.7062, 0.7835], ["Tm", 0.7905, 0.5683, 0.6066], ["Tm", 0.7915, 0.2878, 0.7056], ["O", 0.6709, 0.6937, 0.4391], ["O", 0.9184, 0.1965, 0.8545], ["O", 0.6188, 0.8992, 0.8273], ["O", 0.9771, 0.8069, 0.4427], ["O", 0.4115, 0.358, 0.3297], ["O", 0.3159, 0.0025, 0.8519], ["Tm", 0.5182, 0.0192, 0.823], ["O", 0.9376, 0.549, 0.5578], ["O", 0.9281, 0.3682, 0.2318], ["O", 0.7078, 0.6664, 0.5543], ["O", 0.1288, 0.6213, 0.6825], ["Tm", 0.1192, 0.5937, 0.7822], ["Tm", 0.2498, 0.1045, 0.783], ["O", 0.8888, 0.4583, 0.7675], ["Tm", 0.3059, 0.5847, 0.6952], ["Tm", 0.5463, 0.5183, 0.2709], ["O", 0.0656, 0.571, 0.4529], ["O", 0.5191, 0.6233, 0.6997], ["O", 0.6371, 0.2112, 0.3273], ["Tm", 0.0651, 0.3105, 0.2812], ["O", 0.7958, 0.0086, 0.533], ["O", 0.6014, 0.5284, 0.7862], ["O", 0.9022, 0.0171, 0.4361], ["Tm", 0.073, 0.4887, 0.6029], ["Tm", 0.8335, 0.8423, 0.4991], ["O", 0.614, 0.1075, 0.6647], ["O", 0.0848, 0.1523, 0.5875], ["O", 0.8496, 0.2278, 0.4592], ["Tm", 0.4677, 0.0145, 0.3629], ["Tm", 0.1189, 0.8139, 0.697], ["O", 0.3213, 0.2916, 0.8383], ["Tm", 0.8552, 0.1352, 0.3775], ["Tm", 0.8297, 0.4122, 0.3007], ["Tm", 0.5926, 0.5069, 0.4933], ["O", 0.3358, 0.9804, 0.7461], ["Tm", 0.7617, 0.0726, 0.6134], ["Tm", 0.001, 0.176, 0.5045], ["O", 0.1714, 0.1708, 0.4603], ["O", 0.0661, 0.1264, 0.7816], ["O", 0.35, 0.7845, 0.3478], ["Tm", 0.2763, 0.3392, 0.3927], ["Tm", 0.1328, 0.3189, 0.8315], ["O", 0.9579, 0.3537, 0.3458], ["O", 0.8809, 0.693, 0.6846], ["O", 0.9743, 0.6139, 0.3359], ["Tm", 0.848, 0.4124, 0.4848], ["H", 0.5826, 0.9596, 0.2126], ["H", 0.933, 0.3907, 0.1937], ["H", 0.416, 0.5534, 0.1844], ["H", 0.7744, 0.1111, 0.2668], ["H", 0.7376, 0.5225, 0.8833], ["H", 0.2553, 0.9122, 0.8342], ["H", 0.5635, 0.2151, 0.9011], ["H", 0.4193, 0.3637, 0.8335]]}, "definitions": "The barrier for holes is the channel's valence edge less the insulator's, and that for electrons is the insulator's conduction edge less the channel's. By our own rule, the glass's valence edge passes over one filled level for every 20 anions, which in oxides usually puts it 0.2 to 0.7 eV under the highest, and with nitrogen can put it further. Its conduction edge passes over up to as many empty levels that are spread over fewer than ten atoms.", "run_times": ["r²SCAN and HSE06 on the channel in our DFT code, 2 runs (3 to 12 atoms): 22 to 28 s each on 16 vCPUs (AMD EPYC, Intel Xeon).", "melt, quench and vibrations of the glass with PET-MAD, 6 runs (100 atoms): 1,040 to 2,305 s each on 4 vCPUs (AMD EPYC, Intel Xeon).", "r²SCAN relaxation of the glass in our DFT code, 6 runs (100 atoms): 101 to 878 s each on 16 vCPUs (AMD EPYC, Intel Xeon).", "levels of the glass in our DFT code, once with HSE06 and twice with dielectric-dependent PBE0, 6 runs (100 atoms): 205 to 472 s each on 16 vCPUs (AMD EPYC, Intel Xeon).", "melt and quench of the film with PET-MAD, 16 runs (122 atoms): 722 to 2,474 s each on 4 vCPUs (AMD EPYC, Intel Xeon).", "relaxation of the sheet on the film with PET-MAD and D3, 16 runs (158 atoms): 423 to 664 s each on 4 vCPUs (AMD EPYC).", "r²SCAN+rVV10 relaxation of the stack in our DFT code, 16 runs (158 atoms): 76 to 179 s each on 16 vCPUs (AMD EPYC, Intel Xeon)."]}